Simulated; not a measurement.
{"material": "amorphous Ga₀.₇Mg₀.₃O₁.₁₆N₀.₁₃ on Si", "family": "amorphous insulators on silicon, germanium and other cubic channels", "design": {"channel": "Si", "host": "Ga", "guest": "Mg", "share": 0.3, "nitrogen": 0.1}, "what": "one cell of amorphous Ga₀.₇Mg₀.₃O₁.₁₆N₀.₁₃", "formula": "Ga39Mg17N7O65", "method": "Quenched from the melt with the learned potential PET-MAD, which also gave the vibrations, and relaxed with its cell in r²SCAN (our DFT code). The gap with vibrations is from one snapshot, so its difference from the gap at rest is noisy. A gap is at Γ. It passes over one filled level for every 20 anions, and up to as many empty ones that are spread over fewer than ten atoms. The optical permittivity is from r²SCAN in VASP.", "check_against_measurements": {"summary": "This method failed its check, against internal photoemission from one group on 12 channels and photoemission from seven groups on silicon. Between channels, a change in the insulator's conduction edge over the channel's valence edge was 0.68 eV off (root mean square), where 0.5 was allowed and predicting no change gives 0.70. A change of insulator was 0.69 eV off for electrons, against 0.64, and 0.87 for holes, against 0.92. Without silica, both were about twice as far off as predicting no change. Against internal photoemission, the conduction edges of insulators other than silica lay 0.5 eV too low on silicon, on average, and 0.5 eV too high on germanium. Barriers for holes were 0.7 eV too high on average, and Al₂O₃'s and HfO₂'s on silicon 0.9 to 2.3 eV too high. Nine of the alloy channels weren't compared, SiGe among them. The channel's gap, which the barrier for electrons subtracts, is unchecked, as are the density, the permittivity and the bonds.", "properties": {}}, "caveats": ["By our own rule, a cell is partly crystallised if its cations' strongest Bragg peak is over half a perfect crystal's. Glassy ones have 0.15 to 0.4 of it, and some lie between.", "The hybrid's gaps of these glasses can miss those of real films by about 2 eV either way. Silica's is 9.9 eV against a measured 8.9 (Afanas'ev and Stesmans, 2000)."], "quench_ps": 15.0, "partly_crystallised": false, "density_g_cm3": 4.399, "optical_permittivity_zz": 3.387, "gap_ev": {"r2scan": 2.507, "hse06": 3.569, "dielectric_dependent_pbe0": 4.729, "dielectric_dependent_pbe0_with_vibrations": 4.574}, "cations": {"Ga": {"anions_around": 4.128, "median_bond_angstrom": 1.874}, "Mg": {"anions_around": 4.765, "median_bond_angstrom": 2.028}}, "largest_force_left_ev_angstrom": 0.022, "structure_from_learned_potential": {"lattice_angstrom": [[11.721, 0.0, 0.0], [0.0, 11.721, 0.0], [0.0, 0.0, 11.721]], "sites_fractional": [["O", 0.1364, 0.8329, 0.2844], ["Mg", 0.4248, 0.2853, 0.0739], ["Ga", 0.3421, 0.5471, 0.4257], ["O", 0.226, 0.3279, 0.7429], ["Ga", 0.5958, 0.0761, 0.4583], ["Ga", 0.9257, 0.8658, 0.7102], ["O", 0.9702, 0.1538, 0.4776], ["Ga", 0.3992, 0.1857, 0.5267], ["O", 0.2518, 0.3248, 0.0794], ["O", 0.0781, 0.9086, 0.7697], ["Ga", 0.43, 0.7739, 0.8125], ["Mg", 0.854, 0.1198, 0.3611], ["O", 0.865, 0.2974, 0.7072], ["O", 0.3963, 0.347, 0.9163], ["O", 0.5852, 0.9533, 0.7316], ["N", 0.9857, 0.0748, 0.9666], ["Ga", 0.3323, 0.416, 0.6636], ["Ga", 0.6123, 0.106, 0.9931], ["O", 0.0892, 0.2683, 0.8927], ["Ga", 0.7803, 0.6313, 0.628], ["N", 0.3056, 0.6869, 0.3447], ["O", 0.2588, 0.4971, 0.5534], ["O", 0.8917, 0.8771, 0.9008], ["Mg", 0.0807, 0.5475, 0.5978], ["Ga", 0.4667, 0.3448, 0.3218], ["O", 0.3352, 0.8712, 0.734], ["Ga", 0.1059, 0.0585, 0.8503], ["Ga", 0.9823, 0.5942, 0.3519], ["O", 0.8583, 0.9641, 0.3183], ["O", 0.01, 0.4785, 0.776], ["O", 0.4365, 0.8721, 0.9451], ["O", 0.675, 0.1101, 0.3199], ["Ga", 0.0948, 0.2586, 0.4718], ["O", 0.4286, 0.5159, 0.7464], ["O", 0.6733, 0.5904, 0.3533], ["O", 0.9519, 0.9024, 0.5536], ["O", 0.9452, 0.8158, 0.1223], ["O", 0.2157, 0.8619, 0.5465], ["Ga", 0.9583, 0.3419, 0.2514], ["Ga", 0.659, 0.6154, 0.0258], ["O", 0.4833, 0.817, 0.5199], ["N", 0.8518, 0.0231, 0.7157], ["Ga", 0.7699, 0.2733, 0.8281], ["O", 0.2173, 0.0838, 0.2396], ["O", 0.5371, 0.7329, 0.1485], ["O", 0.8608, 0.3362, 0.941], ["Ga", 0.7296, 0.4498, 0.3677], ["Ga", 0.486, 0.2649, 0.816], ["Ga", 0.1903, 0.7672, 0.4308], ["O", 0.296, 0.6977, 0.1141], ["Ga", 0.403, 0.7569, 0.2257], ["Mg", 0.1413, 0.4567, 0.093], ["Ga", 0.2118, 0.9446, 0.1779], ["O", 0.4846, 0.5774, 0.4903], ["Ga", 0.8751, 0.3908, 0.5783], ["O", 0.3642, 0.0851, 0.6535], ["O", 0.1369, 0.6693, 0.717], ["Ga", 0.5149, 0.595, 0.6385], ["O", 0.7568, 0.5553, 0.8947], ["O", 0.6378, 0.1648, 0.592], ["N", 0.0617, 0.5841, 0.2024], ["O", 0.3189, 0.6901, 0.8845], ["Mg", 0.4026, 0.0147, 0.8072], ["O", 0.014, 0.3478, 0.1073], ["Ga", 0.9538, 0.6572, 0.1011], ["O", 0.8897, 0.463, 0.3283], ["Ga", 0.6996, 0.0429, 0.6671], ["Ga", 0.9671, 0.0578, 0.6013], ["O", 0.6718, 0.7601, 0.9625], ["Ga", 0.7486, 0.6942, 0.2658], ["Ga", 0.2848, 0.8002, 0.9924], ["O", 0.0347, 0.3706, 0.566], ["O", 0.4063, 0.2284, 0.2315], ["Mg", 0.2278, 0.2479, 0.2256], ["O", 0.7057, 0.7422, 0.5464], ["O", 0.6293, 0.3309, 0.7962], ["O", 0.5998, 0.2301, 0.0868], ["O", 0.4885, 0.3064, 0.4683], ["N", 0.4412, 0.0577, 0.4384], ["O", 0.2356, 0.2191, 0.53], ["O", 0.6921, 0.9639, 0.5228], ["O", 0.6315, 0.9799, 0.0855], ["O", 0.2531, 0.1029, 0.8435], ["O", 0.6234, 0.3694, 0.2773], ["Mg", 0.6156, 0.4967, 0.8256], ["Ga", 0.0098, 0.9035, 0.0086], ["O", 0.8407, 0.2377, 0.2412], ["Mg", 0.9709, 0.8568, 0.2791], ["Ga", 0.682, 0.2364, 0.2197], ["Mg", 0.3791, 0.5329, 0.9166], ["O", 0.8954, 0.5472, 0.5654], ["O", 0.7369, 0.1305, 0.897], ["O", 0.3685, 0.9101, 0.2054], ["Mg", 0.373, 0.9372, 0.5544], ["Mg", 0.6075, 0.3292, 0.5908], ["O", 0.7469, 0.3603, 0.4937], ["O", 0.6596, 0.5268, 0.6617], ["O", 0.6725, 0.8188, 0.3197], ["O", 0.7871, 0.6252, 0.1291], ["O", 0.0907, 0.6434, 0.455], ["Mg", 0.8056, 0.8575, 0.4517], ["O", 0.5387, 0.5363, 0.9722], ["Mg", 0.0412, 0.3154, 0.7362], ["Mg", 0.8213, 0.7235, 0.8906], ["Ga", 0.2322, 0.33, 0.915], ["Ga", 0.1039, 0.5895, 0.8508], ["O", 0.3534, 0.4478, 0.3057], ["O", 0.8882, 0.7221, 0.343], ["Mg", 0.7072, 0.9596, 0.2411], ["N", 0.9773, 0.6228, 0.9493], ["Ga", 0.565, 0.8436, 0.0383], ["O", 0.8525, 0.7295, 0.729], ["Ga", 0.1889, 0.8177, 0.6978], ["Ga", 0.9816, 0.2392, 0.9994], ["Ga", 0.1874, 0.6775, 0.2263], ["Ga", 0.8583, 0.0312, 0.8755], ["N", 0.17, 0.9045, 0.0261], ["O", 0.2062, 0.4954, 0.9351], ["O", 0.4927, 0.1289, 0.8946], ["O", 0.5482, 0.72, 0.7308], ["O", 0.4417, 0.2974, 0.6683], ["Ga", 0.5985, 0.841, 0.6202], ["O", 0.0753, 0.1339, 0.6982], ["Mg", 0.5789, 0.7121, 0.4275], ["O", 0.0947, 0.302, 0.3216], ["Ga", 0.9005, 0.4882, 0.8963], ["Ga", 0.2355, 0.1689, 0.6911], ["Mg", 0.3832, 0.0652, 0.2807]]}, "structure_after_r2scan": {"lattice_angstrom": [[11.39, -0.025, -0.064], [-0.025, 11.797, 0.085], [-0.064, 0.085, 11.998]], "sites_fractional": [["O", 0.1413, 0.8298, 0.2809], ["Mg", 0.4261, 0.2941, 0.0795], ["Ga", 0.3465, 0.5482, 0.4288], ["O", 0.2258, 0.3297, 0.7438], ["Ga", 0.5918, 0.0712, 0.4567], ["Ga", 0.9245, 0.8688, 0.71], ["O", 0.9638, 0.1549, 0.4816], ["Ga", 0.3881, 0.1781, 0.5174], ["O", 0.2517, 0.3284, 0.0797], ["O", 0.0804, 0.9082, 0.7672], ["Ga", 0.4305, 0.7752, 0.8128], ["Mg", 0.8548, 0.1159, 0.3609], ["O", 0.8628, 0.2976, 0.7079], ["O", 0.3988, 0.3448, 0.9195], ["O", 0.5801, 0.953, 0.7252], ["N", 0.9897, 0.0732, 0.9645], ["Ga", 0.3335, 0.4163, 0.6636], ["Ga", 0.6133, 0.1091, 0.9948], ["O", 0.0897, 0.2686, 0.8934], ["Ga", 0.7856, 0.6338, 0.6329], ["N", 0.3179, 0.6887, 0.3435], ["O", 0.26, 0.4986, 0.5539], ["O", 0.8912, 0.8773, 0.9016], ["Mg", 0.0839, 0.5507, 0.5907], ["Ga", 0.4588, 0.3443, 0.325], ["O", 0.3367, 0.8713, 0.7298], ["Ga", 0.1097, 0.0556, 0.849], ["Ga", 0.983, 0.5941, 0.3447], ["O", 0.8587, 0.962, 0.3182], ["O", 0.0063, 0.4793, 0.7805], ["O", 0.4385, 0.8698, 0.9426], ["O", 0.6689, 0.1061, 0.3196], ["Ga", 0.0874, 0.2632, 0.4739], ["O", 0.4275, 0.5164, 0.7501], ["O", 0.664, 0.5907, 0.348], ["O", 0.9493, 0.9071, 0.5576], ["O", 0.9442, 0.8173, 0.1209], ["O", 0.2127, 0.8567, 0.5429], ["Ga", 0.9558, 0.3419, 0.2508], ["Ga", 0.6577, 0.6193, 0.0268], ["O", 0.4793, 0.8133, 0.5219], ["N", 0.8499, 0.0227, 0.718], ["Ga", 0.7731, 0.2734, 0.8305], ["O", 0.2139, 0.0795, 0.229], ["O", 0.5508, 0.734, 0.1436], ["O", 0.8629, 0.3363, 0.943], ["Ga", 0.725, 0.4524, 0.3687], ["Ga", 0.4854, 0.2654, 0.8187], ["Ga", 0.1977, 0.7668, 0.4254], ["O", 0.3039, 0.6993, 0.1155], ["Ga", 0.4152, 0.7588, 0.2233], ["Mg", 0.1392, 0.4598, 0.0888], ["Ga", 0.2161, 0.9398, 0.1728], ["O", 0.4902, 0.5721, 0.5009], ["Ga", 0.8702, 0.3962, 0.5845], ["O", 0.3635, 0.0852, 0.6473], ["O", 0.1369, 0.6684, 0.7128], ["Ga", 0.5185, 0.5943, 0.6459], ["O", 0.7576, 0.5573, 0.9026], ["O", 0.6372, 0.1625, 0.583], ["N", 0.0642, 0.584, 0.2007], ["O", 0.3157, 0.6912, 0.8838], ["Mg", 0.4104, 0.0145, 0.7969], ["O", 0.0171, 0.3394, 0.1113], ["Ga", 0.954, 0.6599, 0.1001], ["O", 0.8878, 0.4621, 0.3265], ["Ga", 0.6972, 0.0431, 0.6626], ["Ga", 0.9656, 0.061, 0.6047], ["O", 0.6725, 0.7604, 0.9559], ["Ga", 0.7392, 0.6966, 0.2628], ["Ga", 0.2871, 0.7972, 0.992], ["O", 0.0328, 0.3726, 0.5684], ["O", 0.4014, 0.2309, 0.2336], ["Mg", 0.217, 0.2434, 0.2183], ["O", 0.7083, 0.7414, 0.5477], ["O", 0.6304, 0.3333, 0.8057], ["O", 0.5959, 0.2276, 0.0901], ["O", 0.4762, 0.3026, 0.469], ["N", 0.433, 0.0524, 0.4342], ["O", 0.2293, 0.2215, 0.5339], ["O", 0.6915, 0.9617, 0.5234], ["O", 0.6363, 0.9814, 0.0843], ["O", 0.26, 0.1019, 0.8388], ["O", 0.6195, 0.3661, 0.2814], ["Mg", 0.6164, 0.4958, 0.8326], ["Ga", 0.0092, 0.9053, 0.0091], ["O", 0.8383, 0.2349, 0.2441], ["Mg", 0.9706, 0.8547, 0.2744], ["Ga", 0.676, 0.2341, 0.2237], ["Mg", 0.3776, 0.5342, 0.914], ["O", 0.8985, 0.5506, 0.5668], ["O", 0.7422, 0.1331, 0.9031], ["O", 0.3784, 0.9112, 0.203], ["Mg", 0.3705, 0.935, 0.5548], ["Mg", 0.599, 0.3228, 0.5864], ["O", 0.7394, 0.3705, 0.498], ["O", 0.667, 0.531, 0.6747], ["O", 0.6649, 0.8191, 0.3236], ["O", 0.786, 0.6286, 0.1312], ["O", 0.0953, 0.642, 0.4468], ["Mg", 0.8068, 0.8569, 0.452], ["O", 0.5361, 0.5365, 0.9754], ["Mg", 0.0414, 0.3185, 0.7382], ["Mg", 0.8248, 0.7225, 0.8896], ["Ga", 0.233, 0.3328, 0.9166], ["Ga", 0.1049, 0.5921, 0.8467], ["O", 0.3513, 0.4543, 0.3095], ["O", 0.8862, 0.721, 0.338], ["Mg", 0.702, 0.9582, 0.2429], ["N", 0.983, 0.6225, 0.9528], ["Ga", 0.5721, 0.8468, 0.0334], ["O", 0.8564, 0.7309, 0.7321], ["Ga", 0.1876, 0.8166, 0.6925], ["Ga", 0.9838, 0.2362, 0.0001], ["Ga", 0.1959, 0.6736, 0.2276], ["Ga", 0.858, 0.0297, 0.8739], ["N", 0.1732, 0.9018, 0.0247], ["O", 0.206, 0.4948, 0.9329], ["O", 0.4986, 0.1257, 0.8882], ["O", 0.5489, 0.7217, 0.7311], ["O", 0.4443, 0.2994, 0.673], ["Ga", 0.5981, 0.8388, 0.6196], ["O", 0.0739, 0.1356, 0.7018], ["Mg", 0.5766, 0.7091, 0.4336], ["O", 0.0923, 0.2979, 0.3247], ["Ga", 0.9023, 0.4884, 0.9018], ["Ga", 0.2377, 0.1731, 0.6929], ["Mg", 0.3831, 0.0655, 0.2766]]}, "run_times": ["r²SCAN and HSE06 on the channel's crystal in our DFT code (8 atoms): 26 s on 16 vCPUs (Intel Xeon).", "melt, quench and vibrations of the glass with PET-MAD, 6 runs (128 atoms): 2,929 to 4,520 s each on 4 vCPUs (AMD EPYC).", "r²SCAN relaxation of the glass in our DFT code, 6 runs (128 atoms): 107 to 373 s each on 16 vCPUs (AMD EPYC, Intel Xeon).", "levels of the glass in our DFT code, once with HSE06 and twice with dielectric-dependent PBE0, 6 runs (128 atoms): 424 to 734 s each on 16 vCPUs (AMD EPYC, Intel Xeon).", "melt and quench of the insulator on the channel with PET-MAD, 10 runs (247 atoms): 825 to 1,395 s each on 16 vCPUs (AMD EPYC, Intel Xeon).", "r²SCAN relaxation of the stack in our DFT code, 10 runs (247 atoms): 130 to 752 s each on 16 vCPUs (AMD EPYC, Intel Xeon)."]}